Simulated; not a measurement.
{"formula": "BiSbS3", "space_group": "C2/m", "property": "electronic permittivity and Born charges", "method": {"name": "HSE06 perturbation theory, with the ions held, on the structure from r²SCAN+rVV10", "program": "dft", "known_error": "In our tests of HSE06 on 19 crystals without moments, the electronic permittivity was typically 2% from the measured one, and at worst 35% too low."}, "notes": ["The indices and the reflectance, at normal incidence, hold well below the gap and above the vibrations, and the polarisability is by Clausius and Mossotti's relation. A single permittivity is a mean over directions, and the single index and the reflectance follow from the mean electronic permittivity. The principal indices are listed lowest first, and the birefringence is their spread.", "Tensors have x along a and y in the plane of a and b, and a Born tensor is that of the atom at its site's listed position, with a row for each direction of the field. An element's sites are numbered in the structure's order.", "The structure's stability wasn't tested in HSE06.", "The values leave out spin–orbit coupling.", "The remaining notes are on the crystal's structure and ground state.", "Without spin–orbit coupling, a narrow gap in r²SCAN+rVV10 of a compound of Sb, Te, Hg or Tl can be too wide as well as too narrow."], "caution": "Some of these results are doubtful; see the notes after them.", "values": {"electronic_permittivity": 11.1, "refractive_index": 3.33, "principal_refractive_indices": [3.04, 3.412, 3.505], "birefringence": 0.464, "reflectance_below_the_gap": 0.289, "electronic_polarisability_Å3_per_formula_unit": 23.5, "electronic_permittivity_tensor": [[10.7, 0, 1.5], [0, 11.6, 0], [1.5, 0, 10.8]], "born_charges_e": [{"site": "Bi", "mean": 5.02, "tensor": [[3.9, 0, 0.08], [0, 4.74, 0], [0.01, 0, 6.41]]}, {"site": "Sb", "mean": 3.83, "tensor": [[3.91, 0, 0.99], [0, 5.46, 0], [1.07, 0, 2.12]]}, {"site": "S1", "mean": -2.41, "tensor": [[-2.4, 0, 0.34], [0, -4.33, 0], [-0.08, 0, -0.51]]}, {"site": "S2", "mean": -3.28, "tensor": [[-2.37, 0, 0.08], [0, -4.37, 0], [-0.14, 0, -3.11]]}, {"site": "S3", "mean": -3.15, "tensor": [[-3.04, 0, -1.49], [0, -1.5, 0], [-0.85, 0, -4.91]]}]}, "structure": {"cell": {"a": 17.034, "b": 3.859, "c": 7.879, "beta": 99.75}, "sites": [["Bi", "4i", 0.2234, 0, 0.2393], ["Sb", "4i", 0.4461, 0, 0.3], ["S", "4i", 0.0275, 0, 0.2209], ["S", "4i", 0.1825, 0, 0.5975], ["S", "4i", 0.3396, 0, 0.0383]], "relaxed_in": "r²SCAN+rVV10", "starting_structure": "a calculated one from the Alexandria database"}, "ground_state": {"method": "r²SCAN+rVV10", "program": "dft", "energy_above_hull_meV_per_atom": 89, "magnetic_order": "none"}, "notes_on_the_results": {"notes": ["Light that passes straight through the layers has indices of 3.185 and 3.412, which differ by 0.227.", "Where the gap without exact exchange is narrow or closed, as it is here, HSE06's electronic permittivity can be far off. In our test on PbS, as HSE06 relaxed it, it was 24% too low.", "The remaining notes are on the crystal's structure and ground state.", "Another structure of this formula, one from the Materials Project in space group Pnma, lies 87 meV per atom below the crystal."]}, "run_times": {"this_property": ["HSE06 single point (10 atoms, 36 k-points): 18 s on 16 vCPUs (Intel Xeon).", "HSE06 DFPT permittivity and Born charges with their ground state (10 atoms, 36 k-points, 240-point k-mesh for the field's response in a reduced basis, 672-point k-mesh for the sum of the electric susceptibility, 12-point k-mesh for the exact exchange in that response): 30 min on 32 vCPUs (AMD EPYC).", "Together these used 16 vCPU-hours."]}}